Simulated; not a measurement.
{"reaction": "Al(nacnac)3 → Al(nacnac)2 + nacnac", "what": "Loss of nacnac from tris(N,N'-dimethyl-2,4-pentanediiminato)aluminium as a radical, in the gas", "ligands": {"nacnac": "N,N'-dimethyl-2,4-pentanediiminato"}, "about": "Each species is calculated as one uncharged molecule in vacuum, in its lowest form found, whatever its form in a real solid, liquid or vapour. Molecules are chosen to fill series, and some have never been made.", "series": ["Loss of nacnac from M(nacnac)3 as a radical, in the gas", "Loss of X from AlX3 as a radical, in the gas"], "method": {"program": "The DFT code, in Gaussian basis sets, with all electrons and scalar relativity (X2C).", "structures": "Shapes, conformers and spins were searched with the learned potential OrbMol-v2. The lowest few of each spin were then relaxed in PBE0-D3(BJ), which also gave the harmonic vibrations. That used x2c-TZVPPall on C and H, and the energies' basis on other atoms.", "energies": "Single points on those structures, each with a search for lower electronic states, in x2c-TZVPPall (quadruple zeta from K on) with added diffuse functions, and with no counterpoise correction. Open shells are unrestricted, and so is a singlet where that lowers it. Each species has the spin that is lowest in ωB97M-V, which is the main method. ωB97M(2) is a double hybrid.", "thermal_terms": "An ideal gas at 1 bar, of rigid rotors with PBE0-D3(BJ)'s unscaled harmonic vibrations. The entropy of modes under about 100 cm⁻¹ is damped by Grimme's formula. Only one conformer counts, so entropies and free energies of floppy molecules are rough. All the methods share these terms, and the spin–orbit shift.", "charges_and_bond_orders": "Intrinsic charges and spin populations come from the DFT code's own form of intrinsic atomic orbitals, and bond orders are Wiberg–Mayer indices in similar orbitals.", "spin_orbit_coupling": "Only degenerate radicals' first-order lowering is counted, from their PBE0 orbitals, or for a free atom from the DFT code's built-in PBE atom."}, "check_against_measurements": "This reaction counts as unchecked, as the check had too few cases like it. On 36 measured main-group bond enthalpies (nearly all to H, halogens or alkyls, and none of them to Ga or In), ωB97M-V is off by a mean of 10 kJ/mol (3.1%), and passes the marks that were set beforehand.", "check_of_the_search": "Of 139 random reactions that were searched again, with 2.5 times the effort and other random starts, 0 of 263 species and 2 of 32 saddles came out over 4 kJ/mol lower. The largest fall in a barrier was 41 kJ/mol (13%). The reaction enthalpies moved by a mean of 0.1 kJ/mol (0.04%). That leaves out 1 whose repeat hadn't ended.", "doubts": ["Some of these results are doubtful; see the notes after them."], "products_less_reactants": {"enthalpy_at_298_K_kJ_per_mol": {"ωB97M-V": 362.5, "PBE0-D3(BJ)": 298.5, "r²SCAN-D4": 283.2, "ωB97M(2)": 365.4}, "agreement": "The 4 values agree on its sign. They span 82 kJ/mol, or 23% of ωB97M-V's.", "its_parts_kJ_per_mol": {"ωB97M-V electronic energy": 385.0, "spin–orbit shift": 0.0, "PBE0-D3(BJ) zero-point energy": -30.1, "heating to 298 K": 7.6}, "PBE0-D3(BJ)_entropy_at_298_K_J_per_mol_K": 279, "ωB97M-V_Gibbs_energy_at_1_bar_kJ_per_mol": {"298 K": 279, "500 K": 225, "700 K": 173}, "D3(BJ)_dispersion's_part_of_PBE0's_value_kJ_per_mol": 73.7}, "the_broken_bond_in_PBE0-D3(BJ)": {"ligand": "nacnac", "binds": "by 2 of its 2 possible donor atoms", "distances_Å": {"Al–N": [2.058, 2.058]}, "sum_of_those_bonds'_orders": 0.93, "ligand's_intrinsic_charge_e": -0.33, "ligand's_Bader_charge_e": -0.84, "electronic_energy_to_part_the_unrelaxed_fragments_kJ_per_mol": 517, "their_relaxation_afterwards_kJ_per_mol": {"the rest": -148, "the ligand": -49}}, "ceilings_on_the_rate": {"method": "A rough ceiling, as no path was searched: the equilibrium constant, times the rate at which the two products would rejoin if every collision of hard spheres 5 Å across did so, and at most kT/h. A barrier to rejoining, a change of spin or the need to line up makes the real rate lower, perhaps by powers of ten. It's the forward rate alone, in the high-pressure limit, so a small molecule at a reactor's pressure can be far slower, and a surface far faster. The rates aren't checked against measurements, and an error of 10 kJ/mol changes one 8-fold at 300 °C. The methods share their entropies, whose error can be tenfold too, and isn't in the spread.", "200 °C": {"log10_of_the_rate_per_s": {"ωB97M-V": -16.0, "PBE0-D3(BJ)": -9.0, "r²SCAN-D4": -7.3, "ωB97M(2)": -16.4}, "spread_across_methods_in_powers_of_ten": 9.1, "in_ωB97M-V": {"set_by": "the products' parting", "ΔH_kJ_per_mol": 362, "log10_of_the_prefactor_of_exp(−ΔH/RT)_per_s": 24.0}}, "300 °C": {"log10_of_the_rate_per_s": {"ωB97M-V": -9.2, "PBE0-D3(BJ)": -3.4, "r²SCAN-D4": -2.0, "ωB97M(2)": -9.5}, "spread_across_methods_in_powers_of_ten": 7.5, "in_ωB97M-V": {"set_by": "the products' parting", "ΔH_kJ_per_mol": 362, "log10_of_the_prefactor_of_exp(−ΔH/RT)_per_s": 23.8}}, "400 °C": {"log10_of_the_rate_per_s": {"ωB97M-V": -4.4, "PBE0-D3(BJ)": 0.6, "r²SCAN-D4": 1.8, "ωB97M(2)": -4.6}, "spread_across_methods_in_powers_of_ten": 6.4, "in_ωB97M-V": {"set_by": "the products' parting", "ΔH_kJ_per_mol": 361, "log10_of_the_prefactor_of_exp(−ΔH/RT)_per_s": 23.6}}}, "species": [{"species": "Al(nacnac)3", "name": "tris(N,N'-dimethyl-2,4-pentanediiminato)aluminium", "formula": "C21H39AlN6", "spin": "singlet", "starts_relaxed": {"by the learned potential": 32, "by DFT, until clearly higher": 1}, "in_PBE0-D3(BJ)": {"bonds_to_the_centre": [{"ligand": "nacnac", "count": 1, "binds": "by 2 of its 2 possible donor atoms", "distances_Å": {"Al–N": [2.058, 2.058]}, "sum_of_those_bonds'_orders": 0.93, "ligand's_intrinsic_charge_e": -0.33}, {"ligand": "nacnac", "count": 2, "binds": "by 2 of its 2 possible donor atoms", "distances_Å": {"Al–N": [2.003, 2.027]}, "sum_of_those_bonds'_orders": 0.9, "ligand's_intrinsic_charge_e": -0.34}], "angles_degrees": {"N–Al–N": [86, 88, 89, 91, 98, 173, 174]}, "centre's_charge_e": {"intrinsic": 1.01, "Bader": 2.53}, "dipole_moment_D": 0.13, "highest_filled_level_eV": -4.97, "orbital_gap_eV": 4.43, "zero_point_energy_kJ_per_mol": 1542.5, "entropy_at_298_K_J_per_mol_K": 798, "strongest_harmonic_infrared_bands_[cm⁻¹,km/mol]": [[1563, 646], [1588, 534], [1595, 508], [1631, 758], [3015, 262]], "atoms_Å": "Al 0.000 0.000 0.000; C -1.771 3.939 1.007; C -1.551 2.584 0.388; N -0.473 1.884 0.680; C 0.356 2.435 1.740; C -2.570 2.151 -0.466; C -2.653 0.935 -1.151; C -3.867 0.778 -2.028; N -1.750 -0.024 -1.083; C -1.934 -1.117 -2.024; H -2.602 4.447 0.523; H -2.003 3.852 2.071; H -0.880 4.565 0.926; H 1.007 3.241 1.383; H 0.984 1.649 2.145; H -0.241 2.832 2.563; H -3.390 2.837 -0.615; H -4.586 1.569 -1.826; H -3.596 0.832 -3.085; H -4.351 -0.187 -1.872; H -2.687 -1.837 -1.685; H -2.238 -0.762 -3.011; H -0.994 -1.644 -2.144; C -0.748 -2.103 3.711; C -0.049 -1.409 2.578; N -0.735 -0.654 1.744; C -2.129 -0.407 2.048; C 1.335 -1.603 2.480; C 2.223 -0.811 1.741; C 3.687 -0.995 2.022; N 1.828 0.094 0.871; C 2.820 1.041 0.409; H -0.067 -2.771 4.234; H -1.133 -1.379 4.433; H -1.605 -2.680 3.354; H -2.516 0.362 1.385; H -2.748 -1.303 1.908; H -2.277 -0.065 3.077; H 1.775 -2.315 3.164; H 4.243 -1.124 1.091; H 3.852 -1.864 2.656; H 4.105 -0.122 2.529; H 3.351 1.519 1.238; H 3.564 0.575 -0.246; H 2.330 1.826 -0.162; C 1.953 -3.723 -1.002; C 1.491 -2.296 -1.069; N 0.374 -1.936 -0.472; C -0.483 -2.995 0.015; C 2.273 -1.416 -1.827; C 1.892 -0.134 -2.244; C 2.691 0.477 -3.360; N 0.883 0.530 -1.717; C 0.493 1.775 -2.344; H 1.970 -4.073 0.033; H 2.950 -3.826 -1.426; H 1.280 -4.384 -1.554; H -0.691 -3.744 -0.756; H -1.436 -2.572 0.326; H -0.056 -3.509 0.882; H 3.170 -1.823 -2.270; H 3.041 1.477 -3.094; H 2.083 0.584 -4.261; H 3.550 -0.144 -3.604; H -0.448 2.117 -1.921; H 0.353 1.672 -3.424; H 1.233 2.569 -2.183"}}, {"species": "Al(nacnac)2", "name": "bis(N,N'-dimethyl-2,4-pentanediiminato)aluminium", "formula": "C14H26AlN4", "spin": "doublet", "⟨S²⟩_in_ωB97M-V": 0.773, "starts_relaxed": {"by the learned potential": 32, "by DFT, until clearly higher": 1}, "in_PBE0-D3(BJ)": {"bonds_to_the_centre": [{"ligand": "nacnac", "count": 2, "binds": "by 2 of its 2 possible donor atoms", "distances_Å": {"Al–N": [1.837, 1.837]}, "sum_of_those_bonds'_orders": 1.26, "ligand's_intrinsic_charge_e": -0.61}], "angles_degrees": {"N–Al–N": [101, 114]}, "centre's_charge_e": {"intrinsic": 1.21, "Bader": 2.49}, "centre's_intrinsic_spin_population": 0.01, "dipole_moment_D": 0.01, "highest_filled_level_eV": -2.38, "orbital_gap_eV": 1.35, "zero_point_energy_kJ_per_mol": 1015.9, "entropy_at_298_K_J_per_mol_K": 641, "strongest_harmonic_infrared_bands_[cm⁻¹,km/mol]": [[673, 1529], [777, 1865], [1164, 888], [1230, 2514], [3027, 598]], "atoms_Å": "Al 0.000 0.000 0.000; C -0.614 3.787 -1.696; C 0.049 2.589 -1.094; N -0.712 1.521 -0.745; C -2.141 1.565 -0.960; C 1.432 2.614 -0.913; C 2.261 1.626 -0.378; C 3.729 1.898 -0.290; N 1.784 0.435 0.063; C 2.701 -0.541 0.608; H -1.361 4.219 -1.023; H -1.137 3.538 -2.624; H 0.122 4.556 -1.921; H -2.404 1.686 -2.017; H -2.627 2.373 -0.402; H -2.582 0.625 -0.622; H 1.929 3.521 -1.229; H 3.957 2.888 -0.678; H 4.312 1.168 -0.860; H 4.091 1.848 0.742; H 3.228 -0.174 1.495; H 3.457 -0.861 -0.119; H 2.141 -1.429 0.906; C -1.244 -3.800 -1.267; C -0.995 -2.596 -0.415; N -0.357 -1.528 -0.955; C 0.066 -1.576 -2.338; C -1.431 -2.616 0.910; C -1.313 -1.622 1.883; C -1.868 -1.888 3.246; N -0.715 -0.430 1.637; C -0.624 0.553 2.694; H -0.311 -4.230 -1.645; H -1.854 -3.560 -2.143; H -1.761 -4.569 -0.697; H 0.557 -0.634 -2.592; H -0.772 -1.704 -3.031; H 0.785 -2.380 -2.530; H -1.927 -3.524 1.226; H -2.642 -1.162 3.518; H -2.309 -2.882 3.291; H -1.096 -1.825 4.019; H -0.120 1.443 2.310; H -0.047 0.195 3.553; H -1.607 0.868 3.061"}}, {"species": "nacnac", "name": "the neutral radical of the N,N'-dimethyl-2,4-pentanediiminato ligand", "formula": "C7H13N2", "smiles": "C[N]C(C)=CC(C)=NC", "spin": "doublet", "⟨S²⟩_in_ωB97M-V": 0.799}], "notes_on_the_results": {"doubts": ["The DFT code warned of Al(nacnac)2 in ωB97M-V (changed spin), so that method's value is less sure.", "The DFT code warned of Al(nacnac)2 in ωB97M(2) (changed spin), so that method's value is less sure.", "The DFT code warned of Al(nacnac)2 in r²SCAN-D4 (changed spin), so that method's value is less sure."]}, "run_times": ["search over shapes, conformers and spins, with the learned potential OrbMol-v2, 3 runs (22 to 67 atoms): 84 to 1,088 s each on 4 vCPUs (AMD EPYC).", "PBE0-D3(BJ) relaxations and vibrations, in the DFT code (67 atoms): 67 s on one H200.", "single points in four functionals, with PBE0's charges and bond orders, in the DFT code (67 atoms): 41 s on one H200.", "PBE0-D3(BJ) relaxations and vibrations, in the DFT code (45 atoms): 1,014 s on 16 vCPUs (AMD EPYC).", "single points in four functionals, with PBE0's charges and bond orders, in the DFT code (45 atoms): 657 s on 16 vCPUs (AMD EPYC).", "PBE0-D3(BJ) relaxations and vibrations, in the DFT code (22 atoms): 94 s on 8 vCPUs (AMD EPYC).", "single points in four functionals, with PBE0's charges and bond orders, in the DFT code (22 atoms): 58 s on 8 vCPUs (AMD EPYC).", "PBE0-D3(BJ) single points of the two unrelaxed fragments, in the DFT code (45 atoms): 25 s on 16 vCPUs (AMD EPYC)."]}